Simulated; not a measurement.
{"formula": "LiCoO2", "space_group": "R-3m", "property": "the band gap in LAK, TASK, mTASK or HLE17, semilocal stand-ins for a hybrid", "method": {"name": "a meta-GGA made for gaps, starting from the crystal as relaxed in r²SCAN+U (U = 2.3 eV on Co)", "program": "VASP 6.6.1", "settings": {"functional": "TASK"}, "run_in": "TASK", "in_general": "Each meta-GGA is self-consistent on the ground state's structure and magnetic order, without spin–orbit coupling. In our tests against measured gaps, mean errors for s–p semiconductors and wide-gap insulators were: TASK +0.1 and −0.5 eV, mTASK +0.4 and +0.5, LAK −0.2 and −2.4, HLE17 −0.3 and −1.7, and r²SCAN −0.6 and −2.5. All were low for oxides with empty d shells, and TASK averaged −0.7 in oxides and fluorides. VASP gives the levels, and our own scripts find the band edges. Any check in GPAW calls Libxc through a wrapper of our own for LAK and HLE17, and makes some of its PAW files afresh."}, "values": {"band_gap_in_TASK_in_eV": 1.84, "excess_of_the_least_direct_gap_over_the_band_gap_in_TASK_in_eV": 0.03}, "structure": {"cell": {"a": 2.807, "c": 14.002}, "sites": [["Li", "3a", 0, 0, 0], ["Co", "3b", 0, 0, 0.5], ["O", "6c", 0, 0, 0.2398]], "relaxed_in": "r²SCAN+U (U = 2.3 eV on Co)", "starting_structure": "a measured one from the Crystallography Open Database"}, "notes_on_the_results": {"notes": ["Band gap in TASK, by VASP, on the structure that r²SCAN+U gave: 1.84 eV, indirect, from a point near k = (0.19, 0.01, 1.22) to a point near k = (0.26, 0, 1.14). At their nearest, the two edges' k-points lie 0.17 Å⁻¹ apart. The least direct gap is 1.87 eV, at a point near k = (0.24, 0, 1.15). Here k is in the reciprocal axes of the conventional cell.", "Band gap in r²SCAN+U itself, by our DFT code in the ground state: 2.86 eV, indirect, from a point near k = (0.16, 0.01, 1.37) to a point near k = (0.27, 0, 1.14)."]}, "run_times": {"this_calculation": ["VASP, TASK ground state and band-edge search (4 atoms, 256 k-points): 41 s on 16 vCPUs (AMD EPYC)."]}}